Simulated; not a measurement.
{"material": "amorphous Al₀.₈La₀.₂O₁.₀₉N₀.₂₇ on 4H-SiC", "family": "amorphous insulators on GaN and silicon carbide", "design": {"channel": "4H-SiC", "host": "Al", "guest": "La", "share": 0.2, "nitrogen": 0.2}, "what": "one periodic stack of amorphous Al₀.₈La₀.₂O₁.₀₉N₀.₂₇ and 4H-SiC(0001), with two interfaces", "formula": "Al38La9C120H24N15O60Si120", "method": "Quenched from the melt with the learned potential PET-MAD, and partly relaxed in r²SCAN with the channel's inner planes held. The barriers use this stack's line-up, HSE06 edges for the channel, and dielectric-dependent PBE0 edges for the vibrating glass. The channel is two mirrored halves, whose backs are capped with hydrogen and face each other across a gap.", "check_against_measurements": {"summary": "Barriers for holes were compared with 18 photoemission values from three groups, mostly of simple oxides on GaN. A change of insulator within one group's values was 0.63 eV off, against 1.03 eV for predicting no change, but among the metal oxides alone it was hardly better than predicting no change. Barriers for electrons failed the same check (1.6 eV off, no better than no change), and oxynitrides, the interface's own dipole and the other properties are unchecked.", "properties": {"barrier for holes": {"bar": "missed, with an error in a change of 0.63 eV, where 0.5 was allowed and predicting no change gives 1.03", "least_change_taken_as_resolved": "0.65 eV"}}, "failed": {"barrier for electrons": "an error in a change of 1.63 eV, against a bar of 0.50 and 1.60 for predicting no change"}}, "known_limit": "Against 12 measured cases on GaN and SiC, ten of this method's conduction edges were within about 0.8 eV, as often high as low. MgO's was about 3 eV too low, and that of an oxide of Al and Ti 1.5 eV too high. So a change in the barrier for electrons between insulators was no better than predicting none.", "caveats": ["By our own rule, a cell is partly crystallised if its cations' strongest Bragg peak is over half a perfect crystal's. Glassy ones have 0.15 to 0.4 of it, and some lie between.", "The hybrid's gaps of these glasses can miss those of real films by about 2 eV either way. Silica's is 9.9 eV against a measured 8.9 (Afanas'ev and Stesmans, 2000), and MgO's barriers on GaN are 2.3 eV for holes and 0.1 for electrons, against a measured 1.2 and 2.8 (Supardan and colleagues, 2019)."], "against_photoemission": "This very pair wasn't compared. In the check's Al₂O₃ on 4H-SiC, the insulator's conduction edge over the channel's valence edge is 0.82 eV below one group's measured value, and the barrier for holes is 0.71 eV above one group's measured value. Nitrogen moves the valence edge, and this design may miss by another amount.", "quench_ps": 13.8, "partly_crystallised": false, "strongest_bragg_peak_of_the_cations": 0.279, "barriers_ev": {"electrons": 1.148, "holes": 1.008}, "r2scan_gap_at_one_k_point_ev": 2.884, "largest_force_left_ev_angstrom": 0.141, "structure_from_learned_potential": {"lattice_angstrom": [[9.228, 5.328, 0.0], [-9.228, 5.328, 0.0], [0.0, 0.0, 44.709]], "sites_fractional": [["Si", 0.0025, 0.5053, 0.614], ["Si", 0.1659, 0.8357, 0.6137], ["Si", 0.0004, 0.0036, 0.6137], ["Si", 0.1688, 0.3346, 0.6109], ["Si", 0.3344, 0.6673, 0.6101], ["Si", 0.333, 0.1661, 0.6136], ["Si", 0.5015, 0.5009, 0.611], ["Si", 0.6716, 0.8382, 0.6128], ["Si", 0.499, 0.9976, 0.6143], ["Si", 0.6608, 0.3297, 0.614], ["Si", 0.8331, 0.6686, 0.6142], ["Si", 0.8365, 0.1689, 0.6123], ["C", 0.1676, 0.6692, 0.5985], ["C", 0.3351, 0.001, 0.5995], ["C", 0.1683, 0.1676, 0.599], ["C", 0.3342, 0.5007, 0.5976], ["C", 0.5027, 0.8351, 0.5991], ["C", 0.4982, 0.3325, 0.5986], ["C", 0.6676, 0.6695, 0.5991], ["C", 0.8353, 0.0029, 0.5981], ["C", 0.6663, 0.1654, 0.6], ["C", 0.8314, 0.4987, 0.6005], ["C", 1.0, 0.8356, 0.5992], ["C", 0.0017, 0.3369, 0.5994], ["Si", 0.1663, 0.6672, 0.5565], ["Si", 0.3337, 0.0002, 0.557], ["Si", 0.1669, 0.1662, 0.5566], ["Si", 0.3333, 0.4999, 0.5557], ["Si", 0.5008, 0.8343, 0.5565], ["Si", 0.4996, 0.3327, 0.5565], ["Si", 0.6674, 0.6676, 0.5567], ["Si", 0.8337, 0.0001, 0.5564], ["Si", 0.6662, 0.1662, 0.5571], ["Si", 0.833, 0.4998, 0.5574], ["Si", 1.0, 0.8337, 0.5571], ["Si", 0.9999, 0.3341, 0.5566], ["C", 0.1667, 0.5, 0.5427], ["C", 0.3333, 0.8333, 0.5427], ["C", 0.1667, 1.0, 0.5427], ["C", 0.3333, 0.3333, 0.5427], ["C", 0.5, 0.6667, 0.5427], ["C", 0.5, 0.1667, 0.5427], ["C", 0.6667, 0.5, 0.5427], ["C", 0.8333, 0.8333, 0.5427], ["C", 0.6667, 1.0, 0.5427], ["C", 0.8333, 0.3333, 0.5427], ["C", 0.0, 0.6667, 0.5427], ["C", 0.0, 0.1667, 0.5427], ["Si", 0.1667, 0.5, 0.5003], ["Si", 0.3333, 0.8333, 0.5003], ["Si", 0.1667, 1.0, 0.5003], ["Si", 0.3333, 0.3333, 0.5003], ["Si", 0.5, 0.6667, 0.5003], ["Si", 0.5, 0.1667, 0.5003], ["Si", 0.6667, 0.5, 0.5003], ["Si", 0.8333, 0.8333, 0.5003], ["Si", 0.6667, 1.0, 0.5003], ["Si", 0.8333, 0.3333, 0.5003], ["Si", 0.0, 0.6667, 0.5003], ["Si", 0.0, 0.1667, 0.5003], ["C", 0.1667, 0.6667, 0.4862], ["C", 0.3333, 0.0, 0.4862], ["C", 0.1667, 0.1667, 0.4862], ["C", 0.3333, 0.5, 0.4862], ["C", 0.5, 0.8333, 0.4862], ["C", 0.5, 0.3333, 0.4862], ["C", 0.6667, 0.6667, 0.4862], ["C", 0.8333, 0.0, 0.4862], ["C", 0.6667, 0.1667, 0.4862], ["C", 0.8333, 0.5, 0.4862], ["C", 0.0, 0.8333, 0.4862], ["C", 0.0, 0.3333, 0.4862], ["Si", 0.1667, 0.6667, 0.444], ["Si", 0.3333, 0.0, 0.444], ["Si", 0.1667, 0.1667, 0.444], ["Si", 0.3333, 0.5, 0.444], ["Si", 0.5, 0.8333, 0.444], ["Si", 0.5, 0.3333, 0.444], ["Si", 0.6667, 0.6667, 0.444], ["Si", 0.8333, 0.0, 0.444], ["Si", 0.6667, 0.1667, 0.444], ["Si", 0.8333, 0.5, 0.444], ["Si", 0.0, 0.8333, 0.444], ["Si", 0.0, 0.3333, 0.444], ["C", 1.0, 0.5, 0.43], ["C", 0.1667, 0.8333, 0.43], ["C", 0.0, 0.0, 0.43], ["C", 0.1667, 0.3333, 0.43], ["C", 0.3333, 0.6667, 0.43], ["C", 0.3333, 0.1667, 0.43], ["C", 0.5, 0.5, 0.43], ["C", 0.6667, 0.8333, 0.43], ["C", 0.5, 1.0, 0.43], ["C", 0.6667, 0.3333, 0.43], ["C", 0.8333, 0.6667, 0.43], ["C", 0.8333, 0.1667, 0.43], ["Si", 1.0, 0.5, 0.3877], ["Si", 0.1667, 0.8333, 0.3877], ["Si", 0.0, 0.0, 0.3877], ["Si", 0.1667, 0.3333, 0.3877], ["Si", 0.3333, 0.6667, 0.3877], ["Si", 0.3333, 0.1667, 0.3877], ["Si", 0.5, 0.5, 0.3877], ["Si", 0.6667, 0.8333, 0.3877], ["Si", 0.5, 1.0, 0.3877], ["Si", 0.6667, 0.3333, 0.3877], ["Si", 0.8333, 0.6667, 0.3877], ["Si", 0.8333, 0.1667, 0.3877], ["C", 0.1667, 0.6667, 0.3736], ["C", 0.3333, 0.0, 0.3736], ["C", 0.1667, 0.1667, 0.3736], ["C", 0.3333, 0.5, 0.3736], ["C", 0.5, 0.8333, 0.3736], ["C", 0.5, 0.3333, 0.3736], ["C", 0.6667, 0.6667, 0.3736], ["C", 0.8333, 0.0, 0.3736], ["C", 0.6667, 0.1667, 0.3736], ["C", 0.8333, 0.5, 0.3736], ["C", 0.0, 0.8333, 0.3736], ["C", 0.0, 0.3333, 0.3736], ["H", 0.1667, 0.6667, 0.3496], ["H", 0.3333, 0.0, 0.3496], ["H", 0.1667, 0.1667, 0.3496], ["H", 0.3333, 0.5, 0.3496], ["H", 0.5, 0.8333, 0.3496], ["H", 0.5, 0.3333, 0.3496], ["H", 0.6667, 0.6667, 0.3496], ["H", 0.8333, 0.0, 0.3496], ["H", 0.6667, 0.1667, 0.3496], ["H", 0.8333, 0.5, 0.3496], ["H", 0.0, 0.8333, 0.3496], ["H", 0.0, 0.3333, 0.3496], ["Si", 0.9949, 0.5018, 0.0001], ["Si", 0.1636, 0.8329, 0.9991], ["Si", 0.001, 0.0029, 0.0003], ["Si", 0.1658, 0.3349, 0.0019], ["Si", 0.328, 0.6651, 0.9994], ["Si", 0.3322, 0.1689, 0.0019], ["Si", 0.502, 0.5015, 0.9988], ["Si", 0.6752, 0.842, 0.999], ["Si", 0.5005, 0.0038, 0.9983], ["Si", 0.6677, 0.3363, 0.9999], ["Si", 0.83, 0.6672, 0.9987], ["Si", 0.8322, 0.171, 0.0025], ["C", 0.1653, 0.6684, 0.0142], ["C", 0.3325, 0.0002, 0.0131], ["C", 0.166, 0.1686, 0.0149], ["C", 0.3352, 0.5017, 0.0134], ["C", 0.5006, 0.8349, 0.0113], ["C", 0.5006, 0.3361, 0.014], ["C", 0.665, 0.6697, 0.0129], ["C", 0.8357, 0.0047, 0.0148], ["C", 0.664, 0.1685, 0.0146], ["C", 0.8306, 0.5028, 0.0144], ["C", 0.9977, 0.8338, 0.0137], ["C", 0.0006, 0.3368, 0.0149], ["Si", 0.1663, 0.6671, 0.0562], ["Si", 0.3333, 0.9996, 0.056], ["Si", 0.1661, 0.1667, 0.0569], ["Si", 0.3341, 0.5005, 0.0562], ["Si", 0.5001, 0.8337, 0.0554], ["Si", 0.5006, 0.3343, 0.0564], ["Si", 0.6664, 0.6671, 0.0559], ["Si", 0.8337, 0.0003, 0.0567], ["Si", 0.6657, 0.1669, 0.0565], ["Si", 0.833, 0.5009, 0.0563], ["Si", 0.9993, 0.8328, 0.056], ["Si", 0.0002, 0.3342, 0.0568], ["C", 0.1667, 0.5, 0.0703], ["C", 0.3333, 0.8333, 0.0703], ["C", 0.1667, 1.0, 0.0703], ["C", 0.3333, 0.3333, 0.0703], ["C", 0.5, 0.6667, 0.0703], ["C", 0.5, 0.1667, 0.0703], ["C", 0.6667, 0.5, 0.0703], ["C", 0.8333, 0.8333, 0.0703], ["C", 0.6667, 1.0, 0.0703], ["C", 0.8333, 0.3333, 0.0703], ["C", 0.0, 0.6667, 0.0703], ["C", 0.0, 0.1667, 0.0703], ["Si", 0.1667, 0.5, 0.1126], ["Si", 0.3333, 0.8333, 0.1126], ["Si", 0.1667, 1.0, 0.1126], ["Si", 0.3333, 0.3333, 0.1126], ["Si", 0.5, 0.6667, 0.1126], ["Si", 0.5, 0.1667, 0.1126], ["Si", 0.6667, 0.5, 0.1126], ["Si", 0.8333, 0.8333, 0.1126], ["Si", 0.6667, 1.0, 0.1126], ["Si", 0.8333, 0.3333, 0.1126], ["Si", 0.0, 0.6667, 0.1126], ["Si", 0.0, 0.1667, 0.1126], ["C", 0.1667, 0.6667, 0.1267], ["C", 0.3333, 0.0, 0.1267], ["C", 0.1667, 0.1667, 0.1267], ["C", 0.3333, 0.5, 0.1267], ["C", 0.5, 0.8333, 0.1267], ["C", 0.5, 0.3333, 0.1267], ["C", 0.6667, 0.6667, 0.1267], ["C", 0.8333, 0.0, 0.1267], ["C", 0.6667, 0.1667, 0.1267], ["C", 0.8333, 0.5, 0.1267], ["C", 0.0, 0.8333, 0.1267], ["C", 0.0, 0.3333, 0.1267], ["Si", 0.1667, 0.6667, 0.169], ["Si", 0.3333, 0.0, 0.169], ["Si", 0.1667, 0.1667, 0.169], ["Si", 0.3333, 0.5, 0.169], ["Si", 0.5, 0.8333, 0.169], ["Si", 0.5, 0.3333, 0.169], ["Si", 0.6667, 0.6667, 0.169], ["Si", 0.8333, 0.0, 0.169], ["Si", 0.6667, 0.1667, 0.169], ["Si", 0.8333, 0.5, 0.169], ["Si", 0.0, 0.8333, 0.169], ["Si", 0.0, 0.3333, 0.169], ["C", 1.0, 0.5, 0.1829], ["C", 0.1667, 0.8333, 0.1829], ["C", 0.0, 0.0, 0.1829], ["C", 0.1667, 0.3333, 0.1829], ["C", 0.3333, 0.6667, 0.1829], ["C", 0.3333, 0.1667, 0.1829], ["C", 0.5, 0.5, 0.1829], ["C", 0.6667, 0.8333, 0.1829], ["C", 0.5, 1.0, 0.1829], ["C", 0.6667, 0.3333, 0.1829], ["C", 0.8333, 0.6667, 0.1829], ["C", 0.8333, 0.1667, 0.1829], ["Si", 1.0, 0.5, 0.2253], ["Si", 0.1667, 0.8333, 0.2253], ["Si", 0.0, 0.0, 0.2253], ["Si", 0.1667, 0.3333, 0.2253], ["Si", 0.3333, 0.6667, 0.2253], ["Si", 0.3333, 0.1667, 0.2253], ["Si", 0.5, 0.5, 0.2253], ["Si", 0.6667, 0.8333, 0.2253], ["Si", 0.5, 1.0, 0.2253], ["Si", 0.6667, 0.3333, 0.2253], ["Si", 0.8333, 0.6667, 0.2253], ["Si", 0.8333, 0.1667, 0.2253], ["C", 0.1667, 0.6667, 0.2394], ["C", 0.3333, 0.0, 0.2394], ["C", 0.1667, 0.1667, 0.2394], ["C", 0.3333, 0.5, 0.2394], ["C", 0.5, 0.8333, 0.2394], ["C", 0.5, 0.3333, 0.2394], ["C", 0.6667, 0.6667, 0.2394], ["C", 0.8333, 0.0, 0.2394], ["C", 0.6667, 0.1667, 0.2394], ["C", 0.8333, 0.5, 0.2394], ["C", 0.0, 0.8333, 0.2394], ["C", 0.0, 0.3333, 0.2394], ["H", 0.1667, 0.6667, 0.2633], ["H", 0.3333, 0.0, 0.2633], ["H", 0.1667, 0.1667, 0.2633], ["H", 0.3333, 0.5, 0.2633], ["H", 0.5, 0.8333, 0.2633], ["H", 0.5, 0.3333, 0.2633], ["H", 0.6667, 0.6667, 0.2633], ["H", 0.8333, 0.0, 0.2633], ["H", 0.6667, 0.1667, 0.2633], ["H", 0.8333, 0.5, 0.2633], ["H", 0.0, 0.8333, 0.2633], ["H", 0.0, 0.3333, 0.2633], ["N", 0.1697, 0.8358, 0.6521], ["La", 0.1167, 0.9912, 0.7455], ["O", 0.3195, 0.2692, 0.9165], ["O", 0.0781, 0.7621, 0.7549], ["O", 0.8178, 0.1637, 0.9659], ["O", 0.9452, 0.7949, 0.8535], ["Al", 0.9951, 0.7107, 0.6725], ["O", 0.0169, 0.1634, 0.9187], ["N", 0.8452, 0.5023, 0.9015], ["N", 0.0092, 0.0109, 0.9613], ["Al", 0.8411, 0.6674, 0.8841], ["O", 0.7227, 0.2231, 0.8651], ["Al", 0.1176, 0.8928, 0.8805], ["O", 0.0221, 0.4378, 0.8561], ["O", 0.7594, 0.2485, 0.8075], ["Al", 0.1998, 0.7205, 0.7386], ["Al", 0.0253, 0.1953, 0.672], ["O", 0.6904, 0.8623, 0.6502], ["Al", 0.8362, 0.5023, 0.944], ["Al", 0.6475, 0.6821, 0.9406], ["Al", 0.6758, 0.3475, 0.8794], ["O", 0.3546, 0.8948, 0.7484], ["O", 0.1938, 0.0842, 0.8667], ["O", 0.3391, 0.6612, 0.6476], ["O", 0.1517, 0.8331, 0.9625], ["O", 0.0148, 0.5249, 0.6503], ["O", 0.5984, 0.9269, 0.7979], ["N", 0.241, 0.6851, 0.6997], ["O", 0.8653, 0.923, 0.7519], ["Al", 0.8901, 0.3785, 0.7811], ["La", 0.1401, 0.3047, 0.8784], ["N", 0.8245, 0.6671, 0.9593], ["O", 0.3302, 0.1537, 0.6511], ["O", 0.9827, 0.8219, 0.9088], ["La", 0.6336, 0.4779, 0.6891], ["O", 0.146, 0.5119, 0.9101], ["Al", 0.3879, 0.6196, 0.8416], ["Al", 0.4389, 0.095, 0.7339], ["Al", 0.1378, 0.484, 0.9485], ["O", 0.7284, 0.7512, 0.7022], ["O", 0.3286, 0.188, 0.9652], ["O", 0.1193, 0.1496, 0.7012], ["Al", 0.8582, 0.0522, 0.9422], ["N", 0.0321, 0.3431, 0.7963], ["Al", 0.5944, 0.0928, 0.8014], ["O", 0.9305, 0.5721, 0.701], ["O", 0.429, 0.0571, 0.8149], ["O", 0.2977, 0.6397, 0.9632], ["Al", 0.0286, 0.5452, 0.886], ["Al", 0.845, 0.8406, 0.6707], ["O", 0.866, 0.3201, 0.7439], ["Al", 0.3633, 0.1597, 0.8912], ["La", 0.1001, 0.7371, 0.8143], ["Al", 0.4611, 0.3755, 0.7676], ["O", 0.4846, 0.2969, 0.8649], ["N", 0.2192, 0.5647, 0.7518], ["Al", 0.9974, 0.8358, 0.9475], ["N", 0.8302, 0.6766, 0.652], ["Al", 0.1656, 0.1835, 0.9437], ["O", 0.5956, 0.4766, 0.742], ["N", 0.497, 0.9848, 0.6547], ["Al", 0.3635, 0.6281, 0.7232], ["Al", 0.6546, 0.1652, 0.942], ["O", 0.3997, 0.7099, 0.8741], ["Al", 0.7251, 0.883, 0.7256], ["Al", 0.4865, 0.3161, 0.9434], ["Al", 0.5198, 0.4595, 0.8451], ["La", 0.8134, 0.8912, 0.8221], ["Al", 0.5088, 0.8941, 0.7632], ["N", 0.6649, 0.3351, 0.9608], ["O", 0.3332, 0.4259, 0.844], ["O", 0.8419, 0.1636, 0.6496], ["La", 0.8286, 0.6651, 0.7495], ["O", 0.7135, 0.8579, 0.9624], ["O", 0.1299, 0.7278, 0.8729], ["O", 0.0335, 0.3445, 0.6938], ["N", 0.7477, 0.0443, 0.7066], ["La", 0.2938, 0.157, 0.8175], ["O", 0.5485, 0.2318, 0.9129], ["Al", 0.7158, 0.1825, 0.7252], ["O", 0.5172, 0.4988, 0.9604], ["O", 0.5942, 0.0943, 0.7583], ["La", 0.0722, 0.2868, 0.7412], ["N", 0.5829, 0.2173, 0.7069], ["O", 0.0088, 0.8595, 0.6955], ["O", 0.3842, 0.5066, 0.7009], ["O", 0.1797, 0.3436, 0.6484], ["O", 0.4871, 0.4981, 0.6477], ["O", 0.0937, 0.9559, 0.799], ["O", 0.3079, 0.0332, 0.7013], ["O", 0.5708, 0.6502, 0.8463], ["Al", 0.3157, 0.8075, 0.6675], ["La", 0.3481, 0.7985, 0.9179], ["Al", 0.2211, 0.4879, 0.789], ["O", 0.5093, 0.0142, 0.9613], ["Al", 0.9141, 0.2937, 0.8319], ["N", 0.001, 0.0184, 0.6521], ["O", 0.1656, 0.3379, 0.9639], ["O", 0.6858, 0.6577, 0.9014], ["O", 0.2928, 0.9769, 0.9012], ["O", 0.5278, 0.7338, 0.9228], ["Al", 0.4778, 0.1413, 0.6725], ["Al", 0.7607, 0.0903, 0.8776], ["Al", 0.5804, 0.7384, 0.8845], ["O", 0.6998, 0.9101, 0.8693], ["O", 0.7518, 0.6897, 0.797], ["O", 0.7177, 0.5095, 0.8518], ["O", 0.9172, 0.1509, 0.8523], ["N", 0.9847, 0.4917, 0.9625], ["N", 0.8919, 0.5415, 0.7928], ["Al", 0.6833, 0.0149, 0.6683], ["O", 0.5343, 0.7791, 0.7386], ["O", 0.7308, 0.0838, 0.9168], ["Al", 0.1613, 0.022, 0.6764], ["O", 0.3731, 0.1832, 0.7586], ["Al", 0.3379, 0.5018, 0.6639], ["Al", 0.7388, 0.5298, 0.8117], ["Al", 0.0513, 0.5131, 0.6888], ["O", 0.5431, 0.4061, 0.8058], ["O", 0.6248, 0.3052, 0.6499], ["O", 0.3028, 0.3814, 0.7763], ["O", 0.2942, 0.6401, 0.8126]]}, "structure_after_r2scan": {"lattice_angstrom": [[9.228, 5.328, 0.0], [-9.228, 5.328, 0.0], [0.0, 0.0, 44.709]], "sites_fractional": [["Si", 0.0022, 0.5035, 0.614], ["Si", 0.1657, 0.8342, 0.6136], ["Si", 0.9998, 0.0018, 0.6136], ["Si", 0.1686, 0.3329, 0.6109], ["Si", 0.3342, 0.6653, 0.6102], ["Si", 0.3331, 0.1649, 0.6134], ["Si", 0.5011, 0.4994, 0.6111], ["Si", 0.6708, 0.8362, 0.6127], ["Si", 0.4988, 0.996, 0.6142], ["Si", 0.6607, 0.3282, 0.614], ["Si", 0.8325, 0.6667, 0.6141], ["Si", 0.836, 0.1672, 0.6124], ["C", 0.1676, 0.6677, 0.5985], ["C", 0.3349, 0.9998, 0.5994], ["C", 0.1681, 0.1661, 0.5989], ["C", 0.3338, 0.4991, 0.5976], ["C", 0.5021, 0.8332, 0.599], ["C", 0.4983, 0.3316, 0.5986], ["C", 0.6671, 0.6678, 0.599], ["C", 0.8347, 0.0013, 0.598], ["C", 0.6663, 0.1642, 0.5999], ["C", 0.8313, 0.4971, 0.6004], ["C", 0.9997, 0.834, 0.5991], ["C", 0.0015, 0.3353, 0.5995], ["Si", 0.1663, 0.667, 0.5566], ["Si", 0.3337, 0.9999, 0.557], ["Si", 0.1669, 0.1659, 0.5566], ["Si", 0.3332, 0.4996, 0.5558], ["Si", 0.5008, 0.834, 0.5565], ["Si", 0.4995, 0.3326, 0.5566], ["Si", 0.6672, 0.6673, 0.5567], ["Si", 0.8336, 0.9999, 0.5564], ["Si", 0.6662, 0.1659, 0.5571], ["Si", 0.8328, 0.4994, 0.5575], ["Si", 0.9999, 0.8335, 0.5571], ["Si", 0.9998, 0.3338, 0.5567], ["C", 0.1667, 0.5, 0.5427], ["C", 0.3333, 0.8333, 0.5427], ["C", 0.1667, 1.0, 0.5427], ["C", 0.3333, 0.3333, 0.5427], ["C", 0.5, 0.6667, 0.5427], ["C", 0.5, 0.1667, 0.5427], ["C", 0.6667, 0.5, 0.5427], ["C", 0.8333, 0.8333, 0.5427], ["C", 0.6667, 1.0, 0.5427], ["C", 0.8333, 0.3333, 0.5427], ["C", 0.0, 0.6667, 0.5427], ["C", 0.0, 0.1667, 0.5427], ["Si", 0.1667, 0.5, 0.5003], ["Si", 0.3333, 0.8333, 0.5003], ["Si", 0.1667, 1.0, 0.5003], ["Si", 0.3333, 0.3333, 0.5003], ["Si", 0.5, 0.6667, 0.5003], ["Si", 0.5, 0.1667, 0.5003], ["Si", 0.6667, 0.5, 0.5003], ["Si", 0.8333, 0.8333, 0.5003], ["Si", 0.6667, 1.0, 0.5003], ["Si", 0.8333, 0.3333, 0.5003], ["Si", 0.0, 0.6667, 0.5003], ["Si", 0.0, 0.1667, 0.5003], ["C", 0.1667, 0.6667, 0.4862], ["C", 0.3333, 0.0, 0.4862], ["C", 0.1667, 0.1667, 0.4862], ["C", 0.3333, 0.5, 0.4862], ["C", 0.5, 0.8333, 0.4862], ["C", 0.5, 0.3333, 0.4862], ["C", 0.6667, 0.6667, 0.4862], ["C", 0.8333, 0.0, 0.4862], ["C", 0.6667, 0.1667, 0.4862], ["C", 0.8333, 0.5, 0.4862], ["C", 0.0, 0.8333, 0.4862], ["C", 0.0, 0.3333, 0.4862], ["Si", 0.1667, 0.6667, 0.444], ["Si", 0.3333, 0.0, 0.444], ["Si", 0.1667, 0.1667, 0.444], ["Si", 0.3333, 0.5, 0.444], ["Si", 0.5, 0.8333, 0.444], ["Si", 0.5, 0.3333, 0.444], ["Si", 0.6667, 0.6667, 0.444], ["Si", 0.8333, 0.0, 0.444], ["Si", 0.6667, 0.1667, 0.444], ["Si", 0.8333, 0.5, 0.444], ["Si", 0.0, 0.8333, 0.444], ["Si", 0.0, 0.3333, 0.444], ["C", 1.0, 0.5, 0.43], ["C", 0.1667, 0.8333, 0.43], ["C", 0.0, 0.0, 0.43], ["C", 0.1667, 0.3333, 0.43], ["C", 0.3333, 0.6667, 0.43], ["C", 0.3333, 0.1667, 0.43], ["C", 0.5, 0.5, 0.43], ["C", 0.6667, 0.8333, 0.43], ["C", 0.5, 1.0, 0.43], ["C", 0.6667, 0.3333, 0.43], ["C", 0.8333, 0.6667, 0.43], ["C", 0.8333, 0.1667, 0.43], ["Si", 1.0, 0.5, 0.3877], ["Si", 0.1667, 0.8333, 0.3877], ["Si", 0.0, 0.0, 0.3877], ["Si", 0.1667, 0.3333, 0.3877], ["Si", 0.3333, 0.6667, 0.3877], ["Si", 0.3333, 0.1667, 0.3877], ["Si", 0.5, 0.5, 0.3877], ["Si", 0.6667, 0.8333, 0.3877], ["Si", 0.5, 1.0, 0.3877], ["Si", 0.6667, 0.3333, 0.3877], ["Si", 0.8333, 0.6667, 0.3877], ["Si", 0.8333, 0.1667, 0.3877], ["C", 0.1667, 0.6667, 0.3736], ["C", 0.3333, 0.0, 0.3736], ["C", 0.1667, 0.1667, 0.3736], ["C", 0.3333, 0.5, 0.3736], ["C", 0.5, 0.8333, 0.3736], ["C", 0.5, 0.3333, 0.3736], ["C", 0.6667, 0.6667, 0.3736], ["C", 0.8333, 0.0, 0.3736], ["C", 0.6667, 0.1667, 0.3736], ["C", 0.8333, 0.5, 0.3736], ["C", 0.0, 0.8333, 0.3736], ["C", 0.0, 0.3333, 0.3736], ["H", 0.1667, 0.6667, 0.3496], ["H", 0.3333, 0.0, 0.3496], ["H", 0.1667, 0.1667, 0.3496], ["H", 0.3333, 0.5, 0.3496], ["H", 0.5, 0.8333, 0.3496], ["H", 0.5, 0.3333, 0.3496], ["H", 0.6667, 0.6667, 0.3496], ["H", 0.8333, 0.0, 0.3496], ["H", 0.6667, 0.1667, 0.3496], ["H", 0.8333, 0.5, 0.3496], ["H", 0.0, 0.8333, 0.3496], ["H", 0.0, 0.3333, 0.3496], ["Si", 0.9953, 0.5, 0.0001], ["Si", 0.164, 0.8317, 0.9993], ["Si", 0.0005, 0.0008, 0.0004], ["Si", 0.1658, 0.3329, 0.002], ["Si", 0.3275, 0.6631, 0.9994], ["Si", 0.3321, 0.1672, 0.002], ["Si", 0.5012, 0.4991, 0.999], ["Si", 0.674, 0.8392, 0.9991], ["Si", 0.5001, 0.0014, 0.9984], ["Si", 0.6675, 0.3336, 0.9999], ["Si", 0.8296, 0.6649, 0.9988], ["Si", 0.832, 0.1686, 0.0024], ["C", 0.1654, 0.6673, 0.0143], ["C", 0.3327, 0.9991, 0.0132], ["C", 0.1658, 0.1668, 0.015], ["C", 0.3349, 0.4999, 0.0135], ["C", 0.5, 0.8327, 0.0114], ["C", 0.5005, 0.3342, 0.0141], ["C", 0.6646, 0.6675, 0.013], ["C", 0.835, 0.0025, 0.0149], ["C", 0.6643, 0.1664, 0.0146], ["C", 0.8306, 0.5008, 0.0145], ["C", 0.9974, 0.8321, 0.0139], ["C", 0.0004, 0.3347, 0.0149], ["Si", 0.1662, 0.667, 0.0561], ["Si", 0.3333, 0.9994, 0.0559], ["Si", 0.166, 0.1664, 0.0569], ["Si", 0.3342, 0.5002, 0.0561], ["Si", 0.4999, 0.8332, 0.0553], ["Si", 0.5006, 0.334, 0.0563], ["Si", 0.6662, 0.6667, 0.0558], ["Si", 0.8336, 0.0, 0.0566], ["Si", 0.6657, 0.1666, 0.0564], ["Si", 0.833, 0.5005, 0.0562], ["Si", 0.9992, 0.8325, 0.056], ["Si", 0.0001, 0.3337, 0.0567], ["C", 0.1667, 0.5, 0.0703], ["C", 0.3333, 0.8333, 0.0703], ["C", 0.1667, 1.0, 0.0703], ["C", 0.3333, 0.3333, 0.0703], ["C", 0.5, 0.6667, 0.0703], ["C", 0.5, 0.1667, 0.0703], ["C", 0.6667, 0.5, 0.0703], ["C", 0.8333, 0.8333, 0.0703], ["C", 0.6667, 1.0, 0.0703], ["C", 0.8333, 0.3333, 0.0703], ["C", 0.0, 0.6667, 0.0703], ["C", 0.0, 0.1667, 0.0703], ["Si", 0.1667, 0.5, 0.1126], ["Si", 0.3333, 0.8333, 0.1126], ["Si", 0.1667, 1.0, 0.1126], ["Si", 0.3333, 0.3333, 0.1126], ["Si", 0.5, 0.6667, 0.1126], ["Si", 0.5, 0.1667, 0.1126], ["Si", 0.6667, 0.5, 0.1126], ["Si", 0.8333, 0.8333, 0.1126], ["Si", 0.6667, 1.0, 0.1126], ["Si", 0.8333, 0.3333, 0.1126], ["Si", 0.0, 0.6667, 0.1126], ["Si", 0.0, 0.1667, 0.1126], ["C", 0.1667, 0.6667, 0.1267], ["C", 0.3333, 0.0, 0.1267], ["C", 0.1667, 0.1667, 0.1267], ["C", 0.3333, 0.5, 0.1267], ["C", 0.5, 0.8333, 0.1267], ["C", 0.5, 0.3333, 0.1267], ["C", 0.6667, 0.6667, 0.1267], ["C", 0.8333, 0.0, 0.1267], ["C", 0.6667, 0.1667, 0.1267], ["C", 0.8333, 0.5, 0.1267], ["C", 0.0, 0.8333, 0.1267], ["C", 0.0, 0.3333, 0.1267], ["Si", 0.1667, 0.6667, 0.169], ["Si", 0.3333, 0.0, 0.169], ["Si", 0.1667, 0.1667, 0.169], ["Si", 0.3333, 0.5, 0.169], ["Si", 0.5, 0.8333, 0.169], ["Si", 0.5, 0.3333, 0.169], ["Si", 0.6667, 0.6667, 0.169], ["Si", 0.8333, 0.0, 0.169], ["Si", 0.6667, 0.1667, 0.169], ["Si", 0.8333, 0.5, 0.169], ["Si", 0.0, 0.8333, 0.169], ["Si", 0.0, 0.3333, 0.169], ["C", 1.0, 0.5, 0.1829], ["C", 0.1667, 0.8333, 0.1829], ["C", 0.0, 0.0, 0.1829], ["C", 0.1667, 0.3333, 0.1829], ["C", 0.3333, 0.6667, 0.1829], ["C", 0.3333, 0.1667, 0.1829], ["C", 0.5, 0.5, 0.1829], ["C", 0.6667, 0.8333, 0.1829], ["C", 0.5, 1.0, 0.1829], ["C", 0.6667, 0.3333, 0.1829], ["C", 0.8333, 0.6667, 0.1829], ["C", 0.8333, 0.1667, 0.1829], ["Si", 1.0, 0.5, 0.2253], ["Si", 0.1667, 0.8333, 0.2253], ["Si", 0.0, 0.0, 0.2253], ["Si", 0.1667, 0.3333, 0.2253], ["Si", 0.3333, 0.6667, 0.2253], ["Si", 0.3333, 0.1667, 0.2253], ["Si", 0.5, 0.5, 0.2253], ["Si", 0.6667, 0.8333, 0.2253], ["Si", 0.5, 1.0, 0.2253], ["Si", 0.6667, 0.3333, 0.2253], ["Si", 0.8333, 0.6667, 0.2253], ["Si", 0.8333, 0.1667, 0.2253], ["C", 0.1667, 0.6667, 0.2394], ["C", 0.3333, 0.0, 0.2394], ["C", 0.1667, 0.1667, 0.2394], ["C", 0.3333, 0.5, 0.2394], ["C", 0.5, 0.8333, 0.2394], ["C", 0.5, 0.3333, 0.2394], ["C", 0.6667, 0.6667, 0.2394], ["C", 0.8333, 0.0, 0.2394], ["C", 0.6667, 0.1667, 0.2394], ["C", 0.8333, 0.5, 0.2394], ["C", 0.0, 0.8333, 0.2394], ["C", 0.0, 0.3333, 0.2394], ["H", 0.1667, 0.6667, 0.2633], ["H", 0.3333, 0.0, 0.2633], ["H", 0.1667, 0.1667, 0.2633], ["H", 0.3333, 0.5, 0.2633], ["H", 0.5, 0.8333, 0.2633], ["H", 0.5, 0.3333, 0.2633], ["H", 0.6667, 0.6667, 0.2633], ["H", 0.8333, 0.0, 0.2633], ["H", 0.6667, 0.1667, 0.2633], ["H", 0.8333, 0.5, 0.2633], ["H", 0.0, 0.8333, 0.2633], ["H", 0.0, 0.3333, 0.2633], ["N", 0.1696, 0.8352, 0.6521], ["La", 0.1178, 0.9879, 0.7452], ["O", 0.3173, 0.2632, 0.9164], ["O", 0.0804, 0.7584, 0.755], ["O", 0.8168, 0.159, 0.9658], ["O", 0.9463, 0.7862, 0.8536], ["Al", 0.9947, 0.7065, 0.6723], ["O", 0.0151, 0.1582, 0.9186], ["N", 0.845, 0.4946, 0.9017], ["N", 0.0077, 0.0073, 0.9614], ["Al", 0.8423, 0.6603, 0.8842], ["O", 0.7161, 0.2115, 0.8655], ["Al", 0.1184, 0.8853, 0.8805], ["O", 0.0207, 0.4272, 0.8564], ["O", 0.7623, 0.2435, 0.8076], ["Al", 0.2018, 0.7172, 0.7386], ["Al", 0.0275, 0.192, 0.6719], ["O", 0.6895, 0.8589, 0.6501], ["Al", 0.8364, 0.4982, 0.9441], ["Al", 0.6484, 0.6772, 0.9407], ["Al", 0.6747, 0.34, 0.8794], ["O", 0.3569, 0.8913, 0.748], ["O", 0.1934, 0.0768, 0.8666], ["O", 0.3388, 0.6585, 0.6476], ["O", 0.1512, 0.8315, 0.9628], ["O", 0.0149, 0.524, 0.6503], ["O", 0.6028, 0.9225, 0.7977], ["N", 0.2407, 0.6804, 0.6995], ["O", 0.8665, 0.9182, 0.7519], ["Al", 0.8918, 0.3733, 0.781], ["La", 0.1408, 0.2969, 0.8781], ["N", 0.8245, 0.6635, 0.9594], ["O", 0.3304, 0.1513, 0.651], ["O", 0.9838, 0.817, 0.909], ["La", 0.6334, 0.4753, 0.6886], ["O", 0.146, 0.5039, 0.9101], ["Al", 0.3896, 0.614, 0.8413], ["Al", 0.4413, 0.0906, 0.734], ["Al", 0.1378, 0.4795, 0.9485], ["O", 0.729, 0.7472, 0.7023], ["O", 0.328, 0.1861, 0.9654], ["O", 0.1216, 0.1467, 0.701], ["Al", 0.8565, 0.0469, 0.9421], ["N", 0.0354, 0.3401, 0.7959], ["Al", 0.5976, 0.0871, 0.8017], ["O", 0.9297, 0.5684, 0.7009], ["O", 0.4292, 0.0458, 0.8146], ["O", 0.2967, 0.6358, 0.9633], ["Al", 0.0279, 0.5357, 0.8861], ["Al", 0.8456, 0.838, 0.6709], ["O", 0.8675, 0.3149, 0.7438], ["Al", 0.3626, 0.1538, 0.8912], ["La", 0.1023, 0.7334, 0.8136], ["Al", 0.4627, 0.3708, 0.7674], ["O", 0.483, 0.2897, 0.8647], ["N", 0.2217, 0.5624, 0.7517], ["Al", 0.9971, 0.8327, 0.9476], ["N", 0.8305, 0.6747, 0.6519], ["Al", 0.164, 0.1795, 0.9437], ["O", 0.5961, 0.4717, 0.7417], ["N", 0.4968, 0.9819, 0.6546], ["Al", 0.3651, 0.6245, 0.7232], ["Al", 0.6541, 0.1605, 0.9421], ["O", 0.4024, 0.7049, 0.8737], ["Al", 0.7258, 0.8784, 0.7258], ["Al", 0.4858, 0.3118, 0.9433], ["Al", 0.5203, 0.4526, 0.8448], ["La", 0.8163, 0.8856, 0.8225], ["Al", 0.5103, 0.89, 0.7634], ["N", 0.6643, 0.3311, 0.9609], ["O", 0.3337, 0.4193, 0.8434], ["O", 0.8415, 0.1606, 0.6496], ["La", 0.8293, 0.6598, 0.7501], ["O", 0.7127, 0.853, 0.9625], ["O", 0.1303, 0.7193, 0.8743], ["O", 0.0332, 0.3405, 0.6934], ["N", 0.7468, 0.0385, 0.7064], ["La", 0.2994, 0.151, 0.8175], ["O", 0.5468, 0.2279, 0.9131], ["Al", 0.7172, 0.1784, 0.725], ["O", 0.5174, 0.4953, 0.9606], ["O", 0.596, 0.0904, 0.7583], ["La", 0.0758, 0.2849, 0.7409], ["N", 0.5844, 0.2131, 0.7068], ["O", 0.0095, 0.8558, 0.6954], ["O", 0.3834, 0.5022, 0.7008], ["O", 0.1802, 0.3406, 0.6484], ["O", 0.4862, 0.4962, 0.6477], ["O", 0.0944, 0.9542, 0.799], ["O", 0.3102, 0.0297, 0.701], ["O", 0.5718, 0.6429, 0.8465], ["Al", 0.3153, 0.8054, 0.6677], ["La", 0.3473, 0.7909, 0.9172], ["Al", 0.2241, 0.4846, 0.7887], ["O", 0.5087, 0.0116, 0.9615], ["Al", 0.9191, 0.287, 0.831], ["N", 0.0013, 0.0153, 0.6521], ["O", 0.1643, 0.3334, 0.964], ["O", 0.6879, 0.652, 0.9016], ["O", 0.2948, 0.9711, 0.9009], ["O", 0.5277, 0.7263, 0.9226], ["Al", 0.4775, 0.1376, 0.6726], ["Al", 0.7593, 0.0826, 0.8774], ["Al", 0.5815, 0.731, 0.8844], ["O", 0.7034, 0.903, 0.8697], ["O", 0.7542, 0.6828, 0.7975], ["O", 0.7175, 0.5018, 0.8521], ["O", 0.9157, 0.1423, 0.8518], ["N", 0.9853, 0.4889, 0.9625], ["N", 0.8951, 0.5371, 0.793], ["Al", 0.6836, 0.0122, 0.6682], ["O", 0.5355, 0.7745, 0.7387], ["O", 0.728, 0.0766, 0.9169], ["Al", 0.1622, 0.0162, 0.6758], ["O", 0.3745, 0.1786, 0.7587], ["Al", 0.3373, 0.4993, 0.6639], ["Al", 0.7412, 0.5231, 0.8122], ["Al", 0.0503, 0.5089, 0.6888], ["O", 0.5456, 0.4004, 0.8055], ["O", 0.6244, 0.3029, 0.6499], ["O", 0.3055, 0.3781, 0.776], ["O", 0.2955, 0.6357, 0.8125]]}, "definitions": "The barrier for holes is the channel's valence edge less the insulator's, and that for electrons is the insulator's conduction edge less the channel's. By our own rule, the glass's valence edge passes over one filled level for every 20 anions, which in oxides usually puts it 0.2 to 0.7 eV under the highest, and with nitrogen can put it further. Its conduction edge passes over up to as many empty levels that are spread over fewer than ten atoms.", "run_times": ["r²SCAN and HSE06 on the channel's crystal (8 atoms): 8 s on 16 vCPUs (Intel Xeon).", "melt, quench and vibrations of the glass with PET-MAD, 6 runs (118 atoms): 2,097 to 2,229 s each on 4 vCPUs (AMD EPYC).", "r²SCAN relaxation of the glass in the DFT code, 6 runs (118 atoms): 132 to 334 s each on 16 vCPUs (Intel Xeon).", "levels of the glass in the DFT code, once with HSE06 and twice with dielectric-dependent PBE0, 6 runs (118 atoms): 230 to 458 s each on 16 vCPUs (AMD EPYC, Intel Xeon).", "melt and quench of the insulator on the channel with PET-MAD, 10 runs (290 atoms): 1,246 to 1,820 s each on 16 vCPUs (AMD EPYC).", "r²SCAN relaxation of the stack in the DFT code, 10 runs (386 atoms): 142 to 426 s each on 16 vCPUs (AMD EPYC, Intel Xeon)."]}